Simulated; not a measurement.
{"formula": "FeIr5", "space_group": "P2/m", "property": "plasma frequency and Fermi velocity", "method": {"name": "r²SCAN", "program": "The DFT code and BoltzTraP2 26.3.1", "known_error": "In our tests on 28 metals, its plasma frequencies missed the measured ones by 13% in the median and were mostly too high, most of all in the magnets Fe and FeSn, at 1.7 and 2.6 times the measured."}, "notes": ["BoltzTraP2 interpolated the bands from 6768 irreducible k-points. The sums over the Fermi surface are at 300 K, without spin–orbit coupling. The plasma frequency is Drude's, unscreened. All electrons are taken to have one mean free path λ, which isn't calculated. Correlations that make electrons heavier are left out.", "These are the figures of the magnetic order that is given, and can change much with that order.", "The remaining notes are on the crystal's structure and ground state.", "r²SCAN puts the magnetic metals Cr, Fe and Co too low in energy beside many of their compounds, so one that has been made can seem unstable, most of all where that element is among its competing phases.", "r²SCAN can give a metal moments that are too large, or that the real one lacks, and can choose the wrong order."], "values": {"plasma_frequency_eV": 5.56, "rms_fermi_velocity_1e5_m_per_s": 4.68, "resistivity_times_mean_free_path_1e-16_ohm_m2": 8.33, "lowest_plasma_frequency_eV": 3.9, "highest_plasma_frequency_eV": 7.2, "resistivity_times_mean_free_path_along_best_axis_1e-16_ohm_m2": 5.59, "resistivity_times_mean_free_path_along_worst_axis_1e-16_ohm_m2": 13.0}, "structure": {"cell": {"a": 4.665, "b": 2.71, "c": 6.617, "beta": 90.54}, "sites": [["Fe", "1a", 0, 0, 0], ["Ir", "1e", 0.5, 0.5, 0], ["Ir", "2m", 0.3353, 0, 0.6701], ["Ir", "2n", 0.1638, 0.5, 0.3287]], "relaxed_in": "r²SCAN", "starting_structure": "a calculated one from the Alexandria database"}, "ground_state": {"method": "r²SCAN", "program": "dft", "energy_above_hull_meV_per_atom": 17, "magnetic_order": "antiferromagnetic"}, "notes_on_the_results": {"notes": ["The plasma frequency is 7.20 eV along b, 5.07 at 6° from a and 3.90 at 6° from the normal to the ab plane, with a root mean square of 5.56. On their own k-mesh, these sums have 0.75 states per eV and atom at the Fermi level.", "The resistivity times λ is 5.59 × 10⁻¹⁶ Ω m² along b, 9.60 at 10° from a and 13.0 at 10° from the normal to the ab plane, with a harmonic mean of 8.33."]}, "run_times": {"this_property": ["r²SCAN single point with band energies, 30 runs (12 atoms, 520 k-points, spin-polarised): from 35 s (bands at 403 k-points) to 93 s (bands at 423 k-points) on 16 vCPUs (AMD EPYC), summing to 24 min.", "BoltzTraP2, band interpolation and Boltzmann transport, 4 runs (12 atoms): from 7 s (28 bands, 130 irreducible k-points) to 43 s (30 bands, 2,414 irreducible k-points) on 4 vCPUs (AMD EPYC), summing to 78 s.", "BoltzTraP2, band interpolation and Boltzmann transport (12 atoms, 30 bands, 6,768 irreducible k-points): 2.6 min on 32 vCPUs (Intel Xeon).", "Together these used 8.0 vCPU-hours."]}}